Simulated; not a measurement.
{"formula": "ErAu2In", "space_group": "Fm-3m", "property": "plasma frequency and Fermi velocity", "method": {"name": "r²SCAN", "program": "Our DFT code and BoltzTraP2 26.3.1", "known_error": "In our tests on 28 metals, its plasma frequencies missed the measured ones by 13% in the median and were mostly too high, most of all in the magnets Fe and FeSn, at 1.7 and 2.6 times the measured."}, "notes": ["BoltzTraP2 interpolated the bands from 560 irreducible k-points. The sums over the Fermi surface are at 300 K, without spin–orbit coupling. The plasma frequency is Drude's, unscreened. All electrons are taken to have one mean free path λ, which isn't calculated. Correlations that make electrons heavier are left out.", "The remaining notes are on the crystal's structure and ground state.", "Er is calculated as trivalent, with its 4f electrons held in the core, so their moment and levels are left out. Its PAW file is pslibrary's, regenerated with an added f projector that was set by agreement with VASP.", "The ground state's values with spin–orbit coupling are our DFT code's without it, plus the changes that VASP finds in r²SCAN, since our DFT code can't add it with our PAW files that hold 4f electrons in the core."], "values": {"plasma_frequency_eV": 6.69, "rms_fermi_velocity_1e5_m_per_s": 9.59, "resistivity_times_mean_free_path_1e-16_ohm_m2": 11.2}, "structure": {"cell": {"a": 6.896}, "sites": [["Er", "4a", 0, 0, 0], ["Au", "8c", 0.25, 0.25, 0.25], ["In", "4b", 0.5, 0.5, 0.5]], "relaxed_in": "r²SCAN", "starting_structure": "a measured one from the Crystallography Open Database"}, "ground_state": {"method": "r²SCAN", "program": "our DFT code", "energy_above_hull_meV_per_atom": 0, "magnetic_order_without_4f_moments": "none"}, "notes_on_the_results": {"notes": ["On their own k-mesh, these sums have 0.38 states per eV and atom at the Fermi level."]}, "run_times": {"this_property": ["Our DFT code, r²SCAN single point with band energies, 7 runs (4 atoms, 8×8×8 k-mesh): from 10 s (bands at 45 k-points) to 25 s (bands at 320 k-points) on 4 vCPUs (AMD EPYC), summing to 2.1 min.", "BoltzTraP2, band interpolation and Boltzmann transport, 4 runs (4 atoms, 4 bands): from 10 s (220 irreducible k-points) to 15 s (104 irreducible k-points) on 4 vCPUs, summing to 49 s.", "Together these used 12 vCPU-minutes."]}}